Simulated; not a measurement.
{"formula": "Ge", "space_group": "Fd-3m", "property": "the electronic and static permittivities, Born charges and optical vibrations at Γ", "method": {"name": "the dielectric response, starting from the crystal as relaxed in r²SCAN+D4", "program": "our DFT code", "run_in": "r²SCAN+D4", "as_run": ["Our DFT code calculated the response to a field by perturbation theory in r²SCAN, and the vibrations at Γ from displacements in r²SCAN+D4, for the relaxed crystal."], "by_quantity": ["birefringence: r²SCAN, of the electrons alone, at long wavelengths; in size", "electronic permittivity: r²SCAN", "refractive index: r²SCAN, of the electrons alone, at long wavelengths"], "in_general": "Perturbation theory gives the electronic permittivity and, except in most magnets, the Born charges. Where it can't take the ground state's functional, another stands in. Harmonic vibrations give the ions' part. Against measurements, r²SCAN's electronic permittivity was typically 5% off (HSE06's 2%), at worst 31% high or 66% low, and the top frequency 3%. Across 120 crystals, r²SCAN's static permittivity was typically 4% off below 20, and 21% above. Our DFT code gives the electrons' response and force constants. A repeat uses VASP. Our own scripts take slopes where runs give only forces or Berry phases, impose symmetry and sum rules, find the modes, and apply Gonze and Lee's formulas.", "caveats": ["In our tests r²SCAN's ε∞ was 7% above measurement in GaAs, but 29% in Cu₂O, whose band edge has d states."]}, "notes": ["Our DFT code calculated the response to a field by perturbation theory in r²SCAN, and the vibrations at Γ from displacements in r²SCAN+D4, for the relaxed crystal.", "The Born charges are zero by symmetry."], "caution": "Some of these results are doubtful; see the notes after them.", "structure": {"origin_choice": 2, "cell": {"a": 5.654}, "sites": [["Ge", "8a", 0.125, 0.125, 0.125]], "relaxed_in": "r²SCAN+D4", "starting_structure": "a measured one from the Crystallography Open Database"}, "values": {"electronic_permittivity": "17.0 (in r²SCAN)", "static_permittivity": 17.0, "refractive_index": "4.123 (in r²SCAN)", "birefringence": "0 (in r²SCAN)", "lowest_optical_vibration_at_Γ_in_cm⁻¹": 300, "highest_vibration_at_Γ_without_the_longitudinal_shift_in_cm⁻¹": 300, "highest_vibration_at_Γ_with_the_longitudinal_shift_in_cm⁻¹": 300}, "notes_on_the_results": {"notes": ["Electronic permittivity ε∞, with the ions held: 17.00. Well below the gap and above the vibrations, the mean gives a refractive index of 4.123. In r²SCAN, whose gaps are usually too narrow, the least direct gap is only 0.46 eV, so the index and the figures that follow from it may be too large. In our tests r²SCAN's ε∞ was 7% above measurement in GaAs, but 29% in Cu₂O, whose band edge has d states.", "No vibration is polar, so the static permittivity is the same.", "Optical vibrations at Γ in cm⁻¹: 300 (×3)."], "on_the_method": {"caveats": ["In r²SCAN, whose gaps are usually too narrow, the least direct gap is only 0.46 eV, so the index and the figures that follow from it may be too large."]}}, "run_times": {"this_calculation": ["Our DFT code, r²SCAN+D4 finite-difference Γ-point phonons with their ground state (2 atoms, 1,024 k-points): 4 s on 4 vCPUs (AMD EPYC).", "Our DFT code, r²SCAN DFPT permittivity and Born charges with their ground state (2 atoms, 1,024 k-points, 4,704-point non-uniform k-mesh for the field's response in a reduced basis): 4.5 min on 4 vCPUs (AMD EPYC).", "Together these used 18 vCPU-minutes."]}}